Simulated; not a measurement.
{"formula": "C20H28N8Na2NiO6", "space_group": "P-1", "property": "electric field gradients and quadrupole couplings", "method": {"name": "r²SCAN+rVV10", "program": "our DFT code", "known_error": "In our tests on 74 crystals, none a known magnet or with a U, 83 quadrupole couplings lay typically 10% from the measured ones, but small ones can be far off, and in four salts with nearly degenerate d orbitals Fe's Mössbauer splittings were mostly 1.6 to 3 times too large."}, "notes": ["The gradients are for atoms at rest. Vzz is the tensor's principal value of largest size. A coupling is the size of eQVzz/h, for the isotope's tabulated quadrupole moment Q (Stone, IAEA, INDC(NDS)-0833, 2021). A site's number counts its element's sites in the structure's order.", "The gradient at Ni is less sure than the known error says. In our repeats of gradients over 0.3 × 10²¹ V/m² that passed our other checks, our DFT code's and VASP's sizes differed by over a quarter at 17 of 48 sites of Ni and 12 of 44 of Ir, against 4% of all others.", "The gradients are those of the magnetic state, whose order, uneven filling of the orbitals or slight distortion can give a site a gradient or an asymmetry that the structure's symmetry forbids. Where it makes a site's atoms differ, the largest is given. An NQR line leaves out the hyperfine field of that order, which would split it.", "Our tests had no ²H, and no ¹⁴N in a molecule. Where water or a CH₃, NH₃ or NH₄ group turns, a measured coupling is an average, and can be far smaller.", "The remaining notes are on the crystal's structure and ground state.", "Without a U, the gap in r²SCAN+rVV10 of a compound with moments on an open d shell can be several times too narrow.", "r²SCAN+rVV10 can choose the wrong magnetic order, or give one to a crystal that really has none."], "caution": "Some of these results are doubtful; see the notes after them.", "structure": {"cell": {"a": 7.53, "b": 9.222, "c": 9.886, "alpha": 66.7, "beta": 90.07, "gamma": 89.5}, "sites": [["Na", "2i", 0.0236, 0.3718, 0.913], ["Ni", "1a", 0, 0, 0], ["C", "2i", 0.1442, 0.7966, 0.3256], ["C", "2i", 0.1523, 0.6018, 0.5583], ["C", "2i", 0.1572, 0.2735, 0.2235], ["C", "2i", 0.2277, 0.0879, 0.4711], ["C", "2i", 0.2831, 0.8777, 0.8702], ["C", "2i", 0.3097, 0.3672, 0.3912], ["C", "2i", 0.3395, 0.1418, 0.8783], ["C", "2i", 0.3495, 0.7545, 0.818], ["C", "2i", 0.3804, 0.0156, 0.8369], ["C", "2i", 0.4645, 0.2789, 0.8299], ["O", "2i", 0.1381, 0.8447, 0.9421], ["O", "2i", 0.1508, 0.4043, 0.1187], ["O", "2i", 0.2047, 0.1511, 0.951], ["N", "2i", 0.0892, 0.8846, 0.2118], ["N", "2i", 0.1047, 0.4996, 0.6663], ["N", "2i", 0.2251, 0.7123, 0.4467], ["N", "2i", 0.2276, 0.2451, 0.3555], ["H", "2i", 0.1035, 0.1676, 0.2136], ["H", "2i", 0.1594, 0.0886, 0.5685], ["H", "2i", 0.1627, 0.007, 0.4319], ["H", "2i", 0.2471, 0.3714, 0.4891], ["H", "2i", 0.2596, 0.7495, 0.7328], ["H", "2i", 0.2922, 0.4802, 0.2991], ["H", "2i", 0.3462, 0.6382, 0.9088], ["H", "2i", 0.3639, 0.047, 0.5041], ["H", "2i", 0.4447, 0.3489, 0.7123], ["H", "2i", 0.4514, 0.341, 0.4138], ["H", "2i", 0.4374, 0.3541, 0.8893], ["H", "2i", 0.3976, 0.7616, 0.1536], ["H", "2i", 0.4833, 0.7782, 0.7737], ["H", "2i", 0.5033, 0.0252, 0.7771]], "relaxed_in": "r²SCAN+rVV10", "starting_structure": "a measured one from the Crystallography Open Database"}, "values": {"sites": {"Na": {"Vzz_1e21_V_per_m2": 1.19, "asymmetry": 0.74, "Vzz_axis": "at 53° to its shortest bond (to O)", "isotope": "23Na", "quadrupole_coupling_size_MHz": 2.99, "highest_NQR_line_MHz": 1.63}, "Ni": {"Vzz_1e21_V_per_m2": 2.46, "asymmetry": 0.36, "isotope": "61Ni", "quadrupole_coupling_size_MHz": 9.64, "highest_NQR_line_MHz": 4.92}, "C1": {"Vzz_1e21_V_per_m2": -2.64, "asymmetry": 0.11}, "C2": {"Vzz_1e21_V_per_m2": -2.69, "asymmetry": 0.12}, "C3": {"Vzz_1e21_V_per_m2": 3.63, "asymmetry": 0.64}, "C4": {"Vzz_1e21_V_per_m2": 3.08, "asymmetry": 0.15}, "C5": {"Vzz_1e21_V_per_m2": 4.0, "asymmetry": 0.7}, "C6": {"Vzz_1e21_V_per_m2": 3.28, "asymmetry": 0.14}, "C7": {"Vzz_1e21_V_per_m2": 4.42, "asymmetry": 0.59}, "C8": {"Vzz_1e21_V_per_m2": 0.48, "asymmetry": 0.74}, "C9": {"Vzz_1e21_V_per_m2": -0.124, "asymmetry": 0.7}, "C10": {"Vzz_1e21_V_per_m2": 0.61, "asymmetry": 0.62}, "O1": {"Vzz_1e21_V_per_m2": -11.3, "asymmetry": 0.91, "isotope": "17O", "quadrupole_coupling_size_MHz": 7.01, "highest_NQR_line_MHz": 1.88}, "O2": {"Vzz_1e21_V_per_m2": -13.5, "asymmetry": 0.5, "isotope": "17O", "quadrupole_coupling_size_MHz": 8.34, "highest_NQR_line_MHz": 2.4}, "O3": {"Vzz_1e21_V_per_m2": -12.1, "asymmetry": 0.69, "isotope": "17O", "quadrupole_coupling_size_MHz": 7.49, "highest_NQR_line_MHz": 2.09}, "N1": {"Vzz_1e21_V_per_m2": -2.63, "asymmetry": 0.82, "isotope": "14N", "quadrupole_coupling_size_MHz": 1.3, "highest_NQR_line_MHz": 1.24}, "N2": {"Vzz_1e21_V_per_m2": -4.07, "asymmetry": 0.53, "isotope": "14N", "quadrupole_coupling_size_MHz": 2.01, "highest_NQR_line_MHz": 1.78}, "N3": {"Vzz_1e21_V_per_m2": 8.0, "asymmetry": 0.39, "isotope": "14N", "quadrupole_coupling_size_MHz": 3.95, "highest_NQR_line_MHz": 3.35}, "N4": {"Vzz_1e21_V_per_m2": -7.48, "asymmetry": 0.11, "isotope": "14N", "quadrupole_coupling_size_MHz": 3.7, "highest_NQR_line_MHz": 2.87}, "H1": {"Vzz_1e21_V_per_m2": 2.46, "asymmetry": 0.09, "isotope": "2H", "quadrupole_coupling_size_MHz": 0.17, "highest_NQR_line_MHz": 0.131}, "H2": {"Vzz_1e21_V_per_m2": 2.66, "asymmetry": 0.08, "isotope": "2H", "quadrupole_coupling_size_MHz": 0.184, "highest_NQR_line_MHz": 0.142}, "H3": {"Vzz_1e21_V_per_m2": 2.79, "asymmetry": 0.07, "isotope": "2H", "quadrupole_coupling_size_MHz": 0.193, "highest_NQR_line_MHz": 0.148}, "H4": {"Vzz_1e21_V_per_m2": 2.69, "asymmetry": 0.08, "isotope": "2H", "quadrupole_coupling_size_MHz": 0.186, "highest_NQR_line_MHz": 0.143}, "H5": {"Vzz_1e21_V_per_m2": 2.78, "asymmetry": 0.03, "isotope": "2H", "quadrupole_coupling_size_MHz": 0.192, "highest_NQR_line_MHz": 0.146}, "H6": {"Vzz_1e21_V_per_m2": 2.83, "asymmetry": 0.06, "isotope": "2H", "quadrupole_coupling_size_MHz": 0.195, "highest_NQR_line_MHz": 0.149}, "H7": {"Vzz_1e21_V_per_m2": 2.76, "asymmetry": 0.03, "isotope": "2H", "quadrupole_coupling_size_MHz": 0.191, "highest_NQR_line_MHz": 0.144}, "H8": {"Vzz_1e21_V_per_m2": 2.74, "asymmetry": 0.07, "isotope": "2H", "quadrupole_coupling_size_MHz": 0.19, "highest_NQR_line_MHz": 0.146}, "H9": {"Vzz_1e21_V_per_m2": 2.81, "asymmetry": 0.04, "isotope": "2H", "quadrupole_coupling_size_MHz": 0.194, "highest_NQR_line_MHz": 0.148}, "H10": {"Vzz_1e21_V_per_m2": 2.68, "asymmetry": 0.08, "isotope": "2H", "quadrupole_coupling_size_MHz": 0.185, "highest_NQR_line_MHz": 0.142}, "H11": {"Vzz_1e21_V_per_m2": 2.83, "asymmetry": 0.03, "isotope": "2H", "quadrupole_coupling_size_MHz": 0.196, "highest_NQR_line_MHz": 0.148}, "H12": {"Vzz_1e21_V_per_m2": 2.77, "asymmetry": 0.03, "isotope": "2H", "quadrupole_coupling_size_MHz": 0.192, "highest_NQR_line_MHz": 0.145}, "H13": {"Vzz_1e21_V_per_m2": 2.85, "asymmetry": 0.03, "isotope": "2H", "quadrupole_coupling_size_MHz": 0.197, "highest_NQR_line_MHz": 0.149}, "H14": {"Vzz_1e21_V_per_m2": 2.93, "asymmetry": 0.14, "isotope": "2H", "quadrupole_coupling_size_MHz": 0.203, "highest_NQR_line_MHz": 0.159}}}, "ground_state": {"method": "r²SCAN+rVV10", "program": "our DFT code", "energy_above_hull_meV_per_atom": 192, "magnetic_order": "ferromagnetic", "kind_of_order_is_decided_in_this_method": false}, "notes_on_the_results": {"notes": ["Where the asymmetry is near 1, Vzz's sign and axis say little.", "The remaining notes are on the crystal's structure and ground state.", "Its volume ends 7% smaller than in the measured structure from which it began. The calculation leaves out thermal and zero-point expansion.", "The magnetic order is undecided, since the lowest states are too close to rank with confidence. The spins lie 7.5 Å or more apart and hardly couple, so they would be paramagnetic at all but the lowest temperatures."]}, "run_times": {"this_property": ["Our DFT code, r²SCAN+rVV10 single point with electric field gradients (65 atoms, 64 k-points, spin-polarised): 1.8 min on 16 vCPUs (AMD EPYC)."]}}